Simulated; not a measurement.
{"formula": "TlNi2Se2", "space_group": "I4/mmm", "property": "a calculation that gave no result", "of": {"calculation": "magnetocrystalline anisotropy", "settings": {"functional": "r2SCAN", "self-consistent": false}}, "method": {"name": "magnetocrystalline anisotropy, for the crystal as relaxed in r²SCAN", "program": "dft"}, "notes": ["The remaining notes are on the crystal's structure and ground state.", "r²SCAN can give a metal moments that are too large, or that the real one lacks, and can choose the wrong order."], "caution": "The crystal's structure or ground state is in some doubt; see the notes after the results.", "structure": {"cell": {"a": 3.721, "c": 14.603}, "sites": [["Tl", "2a", 0, 0, 0], ["Ni", "4d", 0, 0.5, 0.25], ["Se", "4e", 0, 0, 0.3517]], "relaxed_in": "r²SCAN", "starting_structure": "a measured one from the Crystallography Open Database"}, "ground_state": {"method": "r²SCAN", "program": "dft", "energy_above_hull_meV_per_atom": 39, "magnetic_order": "antiferromagnetic"}, "notes_on_the_results": {"notes": ["The anisotropy is not settled, since the finest k-mesh gives K = 0.40 MJ/m³, but only to within about 0.45. Spin–orbit coupling is added to the collinear state by second variation. In r²SCAN the spin moments within atomic spheres are Ni ±0.79, Se ±0.10 μB. The finest k-mesh has 5,400 points, with 117 empty bands and a smearing of 0.1 eV.", "The remaining notes are on the crystal's structure and ground state.", "Its cell's c ends 9% longer than in the measured structure from which it began, which is beyond the usual error."]}, "run_times": {"this_calculation": ["r²SCAN single point with force-theorem magnetic anisotropy (10 atoms, 200 k-points, spin-polarised): 92 s on 4 vCPUs (AMD EPYC).", "r²SCAN single point with force-theorem magnetic anisotropy, 2 runs (10 atoms, 200 k-points, spin-polarised): 99 s (1,600-point k-mesh for the non-self-consistent bands) and 3.5 min (5,400-point k-mesh for the non-self-consistent bands) on 16 vCPUs (AMD EPYC).", "pymatgen, Ewald sums of magnetic dipoles: 1 s on 4 vCPUs (AMD EPYC).", "Together these used 89 vCPU-minutes."]}}